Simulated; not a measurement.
{"series": "ZrO2 with 1 Si on cation sites and n uncompensated anion vacancies, in a cell of 32 formula units, stress-free", "what_changes": "the number n", "about": "These values are gathered from the members' own records, and the series may have further members that aren't given here. A pair of members is compared in the methods that have both. The methods disagree on it if two put it in opposite orders, each by more than any stated margin, and it's otherwise too close to tell if one is within that margin. Signs are counted likewise. A percentage is null where the mean size is within the margin. Agreement between methods doesn't show that they're right.", "quantities": [{"quantity": "the monoclinic (P2₁/c) phase's energy over the polar phase's, in meV per formula unit", "methods_and_checks": ["DFT, from structures that the learned potential PET-MAD proposed. Each semilocal functional has its own relaxations, and any other method is a single point on those of r²SCAN+rVV10. The nearest checks against measurements follow, for r²SCAN+rVV10. The tetragonal phase's energy over the monoclinic's at 0 K, against the heats of that change in hot HfO2 and ZrO2: 28% too high on 2 values (mark 30%); the change is 98% off. This missed our marks. Whether the dopants with which one lab found a high remanent polarisation (Y, La, Sr, Ba, Nd, Sm and Er) favour polar over monoclinic HfO2, at 6.25%, more than those with a low one (Al, Ga, In, Mg, Co and Ni): 42 of 42 pairs go the right way. This met our marks. The order within either group wasn't tested. Which way HfO2's phases move with more Y, Sr, Ba, Mg or Ce, against experiment: 5 of 6 go the right way. This met our marks. The wrong one is Mg's."], "members": [{"member": "n = 0 (Zr31SiO64)", "r²SCAN+rVV10": -31.4, "r²SCAN": -47.7, "PBEsol": -49.8, "LDA": -37.2, "HSE06": -61.8}, {"member": "n = 1 (Zr31SiO63)", "r²SCAN+rVV10": -14.3, "r²SCAN": -32.3, "PBEsol": -32.6, "LDA": -17.7, "HSE06": -47.4}, {"member": "n = 2 (Zr31SiO62)", "r²SCAN+rVV10": -29.6, "r²SCAN": -47.6, "PBEsol": -46.3, "LDA": -31.5, "HSE06": -59.6}], "agreement": {"margin": 2.0, "all methods": {"on_each_member's_sign": {"agree": 3, "disagree": 0}, "on_each_pair's_order": {"agree": 2, "disagree": 0, "too_close_to_tell": 1}}, "r²SCAN against r²SCAN+rVV10": {"on_each_member's_sign": {"agree": 3, "disagree": 0}, "on_each_pair's_order": {"agree": 2, "disagree": 0, "too_close_to_tell": 1}, "mean_difference": -17.4, "mean_absolute_difference_as_percent_of_the_mean_size": 69.5, "mean_absolute_difference_in_changes_between_members_as_percent_of_their_mean_size": 9.9}, "PBEsol against r²SCAN+rVV10": {"on_each_member's_sign": {"agree": 3, "disagree": 0}, "on_each_pair's_order": {"agree": 2, "disagree": 0, "too_close_to_tell": 1}, "mean_difference": -17.8, "mean_absolute_difference_as_percent_of_the_mean_size": 70.9, "mean_absolute_difference_in_changes_between_members_as_percent_of_their_mean_size": 9.9}, "LDA against r²SCAN+rVV10": {"on_each_member's_sign": {"agree": 3, "disagree": 0}, "on_each_pair's_order": {"agree": 2, "disagree": 0, "too_close_to_tell": 1}, "mean_difference": -3.7, "mean_absolute_difference_as_percent_of_the_mean_size": 14.7, "mean_absolute_difference_in_changes_between_members_as_percent_of_their_mean_size": 22.8}, "HSE06 against r²SCAN+rVV10": {"on_each_member's_sign": {"agree": 3, "disagree": 0}, "on_each_pair's_order": {"agree": 2, "disagree": 0, "too_close_to_tell": 1}, "mean_difference": -31.2, "mean_absolute_difference_as_percent_of_the_mean_size": 124.2, "mean_absolute_difference_in_changes_between_members_as_percent_of_their_mean_size": 18.1}}}, {"quantity": "the tetragonal (P4₂/nmc) phase's energy over the polar phase's, in meV per formula unit", "methods_and_checks": ["DFT, from structures that the learned potential PET-MAD proposed. Each semilocal functional has its own relaxations, and any other method is a single point on those of r²SCAN+rVV10. The nearest checks against measurements follow, for r²SCAN+rVV10. The tetragonal phase's energy over the monoclinic's at 0 K, against the heats of that change in hot HfO2 and ZrO2: 28% too high on 2 values (mark 30%); the change is 98% off. This missed our marks. Whether the dopants with which one lab found a high remanent polarisation (Y, La, Sr, Ba, Nd, Sm and Er) favour polar over monoclinic HfO2, at 6.25%, more than those with a low one (Al, Ga, In, Mg, Co and Ni): 42 of 42 pairs go the right way. This met our marks. The order within either group wasn't tested. Which way HfO2's phases move with more Y, Sr, Ba, Mg or Ce, against experiment: 5 of 6 go the right way. This met our marks. The wrong one is Mg's."], "members": [{"member": "n = 0 (Zr31SiO64)", "r²SCAN+rVV10": -19.8, "r²SCAN": -14.7, "PBEsol": -13.6, "LDA": -31.9, "HSE06": -12.1}, {"member": "n = 1 (Zr31SiO63)", "r²SCAN+rVV10": -7.5, "r²SCAN": -3.9, "PBEsol": -2.4, "LDA": -18.6, "HSE06": -3.0}, {"member": "n = 2 (Zr31SiO62)", "r²SCAN+rVV10": -12.0, "r²SCAN": -8.3, "PBEsol": -5.9, "LDA": -22.2, "HSE06": -7.6}], "agreement": {"margin": 2.0, "all methods": {"on_each_member's_sign": {"agree": 3, "disagree": 0}, "on_each_pair's_order": {"agree": 3, "disagree": 0}}, "r²SCAN against r²SCAN+rVV10": {"on_each_member's_sign": {"agree": 3, "disagree": 0}, "on_each_pair's_order": {"agree": 3, "disagree": 0}, "mean_difference": 4.13, "mean_absolute_difference_as_percent_of_the_mean_size": 31.6, "mean_absolute_difference_in_changes_between_members_as_percent_of_their_mean_size": 12.2}, "PBEsol against r²SCAN+rVV10": {"on_each_member's_sign": {"agree": 3, "disagree": 0}, "on_each_pair's_order": {"agree": 3, "disagree": 0}, "mean_difference": 5.8, "mean_absolute_difference_as_percent_of_the_mean_size": 44.3, "mean_absolute_difference_in_changes_between_members_as_percent_of_their_mean_size": 8.9}, "LDA against r²SCAN+rVV10": {"on_each_member's_sign": {"agree": 3, "disagree": 0}, "on_each_pair's_order": {"agree": 3, "disagree": 0}, "mean_difference": -11.1, "mean_absolute_difference_as_percent_of_the_mean_size": 85.0, "mean_absolute_difference_in_changes_between_members_as_percent_of_their_mean_size": 15.4}, "HSE06 against r²SCAN+rVV10": {"on_each_member's_sign": {"agree": 3, "disagree": 0}, "on_each_pair's_order": {"agree": 3, "disagree": 0}, "mean_difference": 5.53, "mean_absolute_difference_as_percent_of_the_mean_size": 42.2, "mean_absolute_difference_in_changes_between_members_as_percent_of_their_mean_size": 26.8}}}, {"quantity": "the polar phase's gap, in eV", "methods_and_checks": ["DFT, from structures that the learned potential PET-MAD proposed. Each semilocal functional has its own relaxations, and any other method is a single point on those of r²SCAN+rVV10. The gap counts a defect's level. The nearest checks against measurements follow. The HSE06 gap, against a film of Hf0.5Zr0.5O2: 6% too high on 1 value (mark 10%). This met our marks."], "members": [{"member": "n = 0 (Zr31SiO64)", "r²SCAN+rVV10": 4.39, "r²SCAN": 4.41, "PBEsol": 3.83, "LDA": 3.84, "HSE06": 5.52}, {"member": "n = 1 (Zr31SiO63)", "r²SCAN+rVV10": 1.32, "r²SCAN": 1.34, "PBEsol": 0.97, "LDA": 0.91, "HSE06": 1.95}, {"member": "n = 2 (Zr31SiO62)", "r²SCAN+rVV10": 1.25, "r²SCAN": 1.26, "PBEsol": 0.92, "LDA": 0.87, "HSE06": 1.86}], "agreement": {"margin": 0.03, "all methods": {"on_each_member's_sign": {"agree": 3, "disagree": 0}, "on_each_pair's_order": {"agree": 3, "disagree": 0}}, "r²SCAN against r²SCAN+rVV10": {"on_each_member's_sign": {"agree": 3, "disagree": 0}, "on_each_pair's_order": {"agree": 3, "disagree": 0}, "mean_difference": 0.0167, "mean_absolute_difference_as_percent_of_the_mean_size": 0.7, "mean_absolute_difference_in_changes_between_members_as_percent_of_their_mean_size": 0.3}, "PBEsol against r²SCAN+rVV10": {"on_each_member's_sign": {"agree": 3, "disagree": 0}, "on_each_pair's_order": {"agree": 3, "disagree": 0}, "mean_difference": -0.413, "mean_absolute_difference_as_percent_of_the_mean_size": 17.8, "mean_absolute_difference_in_changes_between_members_as_percent_of_their_mean_size": 7.3}, "LDA against r²SCAN+rVV10": {"on_each_member's_sign": {"agree": 3, "disagree": 0}, "on_each_pair's_order": {"agree": 3, "disagree": 0}, "mean_difference": -0.447, "mean_absolute_difference_as_percent_of_the_mean_size": 19.3, "mean_absolute_difference_in_changes_between_members_as_percent_of_their_mean_size": 5.4}, "HSE06 against r²SCAN+rVV10": {"on_each_member's_sign": {"agree": 3, "disagree": 0}, "on_each_pair's_order": {"agree": 3, "disagree": 0}, "mean_difference": 0.79, "mean_absolute_difference_as_percent_of_the_mean_size": 34.1, "mean_absolute_difference_in_changes_between_members_as_percent_of_their_mean_size": 16.6}}}, {"quantity": "the barrier to uniform reversal by the tetragonal structure, in meV per formula unit", "methods_and_checks": ["DFT, from structures that the learned potential PET-MAD proposed. Each semilocal functional has its own relaxations, and any other method is a single point on those of r²SCAN+rVV10. A barrier is its top over the starting state, so it leaves out the larger climb from any lower structure on the way. Barriers have no measured values. The nearest checks against measurements follow, for r²SCAN+rVV10. The steepest slope of a uniform reversal's energy against its polarisation, on the route where it's least, against the coercive fields along c of (111) HfO2 films with Ce, Y or Zr: 7.7 times as large on 5 values (mark 50%). This missed our marks. Films switch by nuclei and moving walls."], "members": [{"member": "n = 0 (Zr31SiO64)", "note": "Its own record lists a doubt. In r²SCAN+rVV10 the band by the tetragonal structure passes through a structure 20 meV per formula unit below both polar states. The barrier that is given counts from the start, and the climb out of that structure is larger.", "r²SCAN+rVV10": 8.8, "r²SCAN": 6.2, "PBEsol": 14.2, "LDA": 16.1, "HSE06": 7.1}, {"member": "n = 1 (Zr31SiO63)", "r²SCAN+rVV10": 22.8, "r²SCAN": 19.6, "PBEsol": 27.8, "LDA": 29.8, "HSE06": 19.2}, {"member": "n = 2 (Zr31SiO62)", "r²SCAN+rVV10": 25.1, "r²SCAN": 21.2, "PBEsol": 30.5, "LDA": 33.2, "HSE06": 20.8}], "agreement": {"margin": 2.0, "all methods": {"on_each_member's_sign": {"agree": 3, "disagree": 0}, "on_each_pair's_order": {"agree": 2, "disagree": 0, "too_close_to_tell": 1}}, "r²SCAN against r²SCAN+rVV10": {"on_each_member's_sign": {"agree": 3, "disagree": 0}, "on_each_pair's_order": {"agree": 2, "disagree": 0, "too_close_to_tell": 1}, "mean_difference": -3.23, "mean_absolute_difference_as_percent_of_the_mean_size": 17.1, "mean_absolute_difference_in_changes_between_members_as_percent_of_their_mean_size": 8.0}, "PBEsol against r²SCAN+rVV10": {"on_each_member's_sign": {"agree": 3, "disagree": 0}, "on_each_pair's_order": {"agree": 3, "disagree": 0}, "mean_difference": 5.27, "mean_absolute_difference_as_percent_of_the_mean_size": 27.9, "mean_absolute_difference_in_changes_between_members_as_percent_of_their_mean_size": 2.5}, "LDA against r²SCAN+rVV10": {"on_each_member's_sign": {"agree": 3, "disagree": 0}, "on_each_pair's_order": {"agree": 3, "disagree": 0}, "mean_difference": 7.47, "mean_absolute_difference_as_percent_of_the_mean_size": 39.5, "mean_absolute_difference_in_changes_between_members_as_percent_of_their_mean_size": 6.7}, "HSE06 against r²SCAN+rVV10": {"on_each_member's_sign": {"agree": 3, "disagree": 0}, "on_each_pair's_order": {"agree": 2, "disagree": 0, "too_close_to_tell": 1}, "mean_difference": -3.2, "mean_absolute_difference_as_percent_of_the_mean_size": 16.9, "mean_absolute_difference_in_changes_between_members_as_percent_of_their_mean_size": 16.0}}}, {"quantity": "the barrier to uniform reversal across the cation planes, in meV per formula unit", "methods_and_checks": ["DFT, from structures that the learned potential PET-MAD proposed. Each semilocal functional has its own relaxations, and any other method is a single point on those of r²SCAN+rVV10. A barrier is its top over the starting state, so it leaves out the larger climb from any lower structure on the way. Barriers have no measured values. The nearest checks against measurements follow, for r²SCAN+rVV10. The steepest slope of a uniform reversal's energy against its polarisation, on the route where it's least, against the coercive fields along c of (111) HfO2 films with Ce, Y or Zr: 7.7 times as large on 5 values (mark 50%). This missed our marks. Films switch by nuclei and moving walls."], "members": [{"member": "n = 0 (Zr31SiO64)", "r²SCAN+rVV10": 142.6, "r²SCAN": 154.4, "PBEsol": 148.4, "LDA": 138.1, "HSE06": 175.0}, {"member": "n = 1 (Zr31SiO63)", "r²SCAN+rVV10": 141.2, "r²SCAN": 152.1, "PBEsol": 137.4, "LDA": 131.3, "HSE06": 172.1}, {"member": "n = 2 (Zr31SiO62)", "r²SCAN+rVV10": 127.3, "r²SCAN": 141.8, "PBEsol": 128.1, "LDA": 119.3, "HSE06": 161.5}], "agreement": {"margin": 2.0, "all methods": {"on_each_member's_sign": {"agree": 3, "disagree": 0}, "on_each_pair's_order": {"agree": 2, "disagree": 0, "too_close_to_tell": 1}}, "r²SCAN against r²SCAN+rVV10": {"on_each_member's_sign": {"agree": 3, "disagree": 0}, "on_each_pair's_order": {"agree": 2, "disagree": 0, "too_close_to_tell": 1}, "mean_difference": 12.4, "mean_absolute_difference_as_percent_of_the_mean_size": 9.0, "mean_absolute_difference_in_changes_between_members_as_percent_of_their_mean_size": 23.5}, "PBEsol against r²SCAN+rVV10": {"on_each_member's_sign": {"agree": 3, "disagree": 0}, "on_each_pair's_order": {"agree": 2, "disagree": 0, "too_close_to_tell": 1}, "mean_difference": 0.933, "mean_absolute_difference_as_percent_of_the_mean_size": 2.5, "mean_absolute_difference_in_changes_between_members_as_percent_of_their_mean_size": 62.7}, "LDA against r²SCAN+rVV10": {"on_each_member's_sign": {"agree": 3, "disagree": 0}, "on_each_pair's_order": {"agree": 2, "disagree": 0, "too_close_to_tell": 1}, "mean_difference": -7.47, "mean_absolute_difference_as_percent_of_the_mean_size": 5.4, "mean_absolute_difference_in_changes_between_members_as_percent_of_their_mean_size": 35.3}, "HSE06 against r²SCAN+rVV10": {"on_each_member's_sign": {"agree": 3, "disagree": 0}, "on_each_pair's_order": {"agree": 2, "disagree": 0, "too_close_to_tell": 1}, "mean_difference": 32.5, "mean_absolute_difference_as_percent_of_the_mean_size": 23.7, "mean_absolute_difference_in_changes_between_members_as_percent_of_their_mean_size": 21.6}}}, {"quantity": "the polarisation that reverses by the tetragonal structure, in μC/cm²", "methods_and_checks": ["DFT, from structures that the learned potential PET-MAD proposed. Each semilocal functional has its own relaxations, and any other method is a single point on those of r²SCAN+rVV10. The nearest checks against measurements follow, for r²SCAN+rVV10. The polarisation by the tetragonal route, against spontaneous ones inferred from Y-doped HfO2 films: 12% off on 3 values (mark 20%). This met our marks. That polarisation, against √3 times the remanent one of (111) HfO2 films with Ce, Y or Zr: 2.1 times as large on 5 values (mark 20%); the changes are 46% off; 2 of 2 go the right way. This missed our marks. A remanent value counts only the part of a film that is polar and switches."], "members": [{"member": "n = 0 (Zr31SiO64)", "r²SCAN+rVV10": 47.5, "r²SCAN": 45.0, "PBEsol": 48.9, "LDA": 51.3}, {"member": "n = 1 (Zr31SiO63)", "r²SCAN+rVV10": 49.6, "r²SCAN": 47.3, "PBEsol": 50.7, "LDA": 53.0}, {"member": "n = 2 (Zr31SiO62)", "r²SCAN+rVV10": 49.8, "r²SCAN": 47.8, "PBEsol": 51.1, "LDA": 53.2}], "agreement": {"margin": 0.3, "all methods": {"on_each_member's_sign": {"agree": 3, "disagree": 0}, "on_each_pair's_order": {"agree": 2, "disagree": 0, "too_close_to_tell": 1}}, "r²SCAN against r²SCAN+rVV10": {"on_each_member's_sign": {"agree": 3, "disagree": 0}, "on_each_pair's_order": {"agree": 2, "disagree": 0, "too_close_to_tell": 1}, "mean_difference": -2.27, "mean_absolute_difference_as_percent_of_the_mean_size": 4.6, "mean_absolute_difference_in_changes_between_members_as_percent_of_their_mean_size": 21.7}, "PBEsol against r²SCAN+rVV10": {"on_each_member's_sign": {"agree": 3, "disagree": 0}, "on_each_pair's_order": {"agree": 2, "disagree": 0, "too_close_to_tell": 1}, "mean_difference": 1.27, "mean_absolute_difference_as_percent_of_the_mean_size": 2.6, "mean_absolute_difference_in_changes_between_members_as_percent_of_their_mean_size": 13.0}, "LDA against r²SCAN+rVV10": {"on_each_member's_sign": {"agree": 3, "disagree": 0}, "on_each_pair's_order": {"agree": 2, "disagree": 0, "too_close_to_tell": 1}, "mean_difference": 3.53, "mean_absolute_difference_as_percent_of_the_mean_size": 7.2, "mean_absolute_difference_in_changes_between_members_as_percent_of_their_mean_size": 17.4}}}, {"quantity": "the polarisation that reverses across the cation planes, in μC/cm²", "methods_and_checks": ["DFT, from structures that the learned potential PET-MAD proposed. Each semilocal functional has its own relaxations, and any other method is a single point on those of r²SCAN+rVV10. The nearest checks against measurements follow, for r²SCAN+rVV10. The polarisation by the tetragonal route, against spontaneous ones inferred from Y-doped HfO2 films: 12% off on 3 values (mark 20%). This met our marks. That polarisation, against √3 times the remanent one of (111) HfO2 films with Ce, Y or Zr: 2.1 times as large on 5 values (mark 20%); the changes are 46% off; 2 of 2 go the right way. This missed our marks. A remanent value counts only the part of a film that is polar and switches."], "members": [{"member": "n = 0 (Zr31SiO64)", "r²SCAN+rVV10": 72.6, "r²SCAN": 74.4, "PBEsol": 71.9, "LDA": 71.5}, {"member": "n = 1 (Zr31SiO63)", "r²SCAN+rVV10": 70.5, "r²SCAN": 72.0, "PBEsol": 70.4, "LDA": 69.9}, {"member": "n = 2 (Zr31SiO62)", "r²SCAN+rVV10": 70.6, "r²SCAN": 72.1, "PBEsol": 70.3, "LDA": 70.0}], "agreement": {"margin": 0.3, "all methods": {"on_each_member's_sign": {"agree": 3, "disagree": 0}, "on_each_pair's_order": {"agree": 2, "disagree": 0, "too_close_to_tell": 1}}, "r²SCAN against r²SCAN+rVV10": {"on_each_member's_sign": {"agree": 3, "disagree": 0}, "on_each_pair's_order": {"agree": 2, "disagree": 0, "too_close_to_tell": 1}, "mean_difference": 1.6, "mean_absolute_difference_as_percent_of_the_mean_size": 2.2, "mean_absolute_difference_in_changes_between_members_as_percent_of_their_mean_size": 14.3}, "PBEsol against r²SCAN+rVV10": {"on_each_member's_sign": {"agree": 3, "disagree": 0}, "on_each_pair's_order": {"agree": 2, "disagree": 0, "too_close_to_tell": 1}, "mean_difference": -0.367, "mean_absolute_difference_as_percent_of_the_mean_size": 0.5, "mean_absolute_difference_in_changes_between_members_as_percent_of_their_mean_size": 28.6}, "LDA against r²SCAN+rVV10": {"on_each_member's_sign": {"agree": 3, "disagree": 0}, "on_each_pair's_order": {"agree": 2, "disagree": 0, "too_close_to_tell": 1}, "mean_difference": -0.767, "mean_absolute_difference_as_percent_of_the_mean_size": 1.1, "mean_absolute_difference_in_changes_between_members_as_percent_of_their_mean_size": 23.8}}}]}